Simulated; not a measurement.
{"title": "A matched pair for the selective deposition of Mo: MoO₂Cl₂, with EtSH as the inhibitor, on TiN(100) and on Al₂O₃", "precursor": "MoO₂Cl₂ [dichlorodioxomolybdenum]", "inhibitor": "EtSH [ethanethiol]", "co-reactant": "H₂ [hydrogen]", "series": ["Selective deposition: MoO₂Cl₂ [dichlorodioxomolybdenum], after each inhibitor, on two surfaces. The first is bare TiN(100), and the second is amorphous Al₂O₃ with 7.2 OH per nm²"], "method": "Plane-wave PAW DFT, on periodic slabs. Learned potentials quenched any glass and proposed the poses and paths, and r²SCAN+rVV10 refined the lowest, so it gives the structures, bond lengths and charges. The other functionals' energies are single points on those structures, with hybrids only where the slab has a gap. A lower pose or path may exist, and only a few sorts of first reaction were searched. On a layer those were up to three sorts at what is left of the surface, and one attack on the inhibitor.", "known_errors": "Such calculations failed our test of whether they predict a measured selectivity. A kinetic rule, which we fixed beforehand, turned their energies into a call of growth on one surface, on the other, or with no selectivity. It was right for 22 of 50 published cases (44%), where always saying “no selectivity” is right for 25. Of the 25 selective cases it got 6 and had 3 backwards, and it called 9 of the other 25 selective. Where all the functionals agreed it was right for 19 of 38. On 24 further cases it got 11, as does that same guess. This tests the slabs, the energies and that rule together, and says nothing of any one energy's accuracy. The simpler comparisons of rates that are given here weren't tested themselves, and neither they nor the methods' agreement should be read as a forecast of whether or where a film grows. Each surface is one small, ideal patch, which is taken to stay as it is. A rate is that of the most reactive site that was found, however scarce, so a face with few such sites can seem as reactive as one with many. Steps, grain boundaries, dirt, later reactions, the precursor's decomposition in the gas and the growth of nuclei are left out, so a ratio of first steps' rates isn't a film's selectivity. This method's transition states missed our check against measurements: r²SCAN+rVV10 put 18 of 19, mostly of small molecules on silicon and metals, lower against the gas than experiments do, and was off by 0.38 eV on average (76% of their mean size, or 3.7 decades in a rate at 250 °C), and rev-vdW-DF2 by 0.30 eV (59%). A second check judged r²SCAN+rVV10's mean errors by pass marks that we fixed beforehand. Its measurements are mostly of small molecules, and its desorptions mostly of weakly bound ones, near 200 K. The 55 free-energy barriers to desorption from metals were 22% off, mostly too high, which passes, but is no better than guessing one value for all (rev-vdW-DF2 was 30% off, mostly too low, and misses). Without Au and Ag r²SCAN+rVV10's error is 32%, which would miss. The 31 on bare oxides and graphite were 18% off, which passes (rev-vdW-DF2 was 29% off, and misses). The 20 prefactors of desorption were 1.5 decades off, mostly too high, which only just passes, but is no better than guessing one value for all. The 16 free-energy barriers to a first reaction on metals were 26% off, mostly too low, which misses (rev-vdW-DF2 was 26% off, mostly too low, and misses). The 14 free-energy barriers to a layer's decomposition on metals were 51% off, mostly too high, which misses, and is no better than guessing one value for all (rev-vdW-DF2 was 50% off, and misses). The worst was four times too high, in a perfect layer that left its fragments no free site, and 3 more layers gave no value. The 10 chances that a precursor reacts at a collision were 4.2 decades off, too high in 8, which misses, and is no better than guessing one value for all (rev-vdW-DF2 was 4.0 decades off, too high in 8, and misses). About half of those references are our estimates from the dose that saturates a face, whereas the calculation is for its best site. The 12 chances that H₂ or CH₄ reacts at a collision with a metal were 1.6 decades off, too high in 12, which passes (rev-vdW-DF2 was 1.0 decades off, too high in 10, and passes). The 43 full layers' densities were 27% off, which misses. On metals the outcome was right for 42 of 43 molecules that react on heating, and 18 of 27 that leave whole, which misses. Another 5 of its slowest cases hadn't ended. No rate was checked for a precursor of Mo, Ru or Hf, on a native oxide, or for any precursor on a layer. The Al₂O₃ slab isn't in its lowest form. The values here count from the slab as it was prepared, unless they say otherwise.", "definitions": "Energies are electronic ones, in eV, with no zero-point term. A binding energy, a top and a reaction energy count from the surface and the molecule apart, and are negative where they lie lower. A reaction's top is its highest saddle, or what stands in for one, and its products may lie higher still. Its barrier is that top above the whole molecule's bound state, as it's given. No barrier was searched between that state and the gas or a path's start, so the desorption barrier is taken as the binding's size. A reaction's values are those of the site where its path was followed, and its product may lie lower at another. A table of the fastest reaction's rates takes each method's own fastest at each temperature. But on a layer each reaction's way in from the gas was followed too, and gives the top where it's the harder step. A layer's loss counts from the intact layer, with any co-reactant apart. It's that of one of the better-held molecules, so a weaker one may go sooner, and the last ones later. A method that has no value for it is given r²SCAN+rVV10's in the fates. Those and the uptakes are a freshly dosed layer's, before any co-reactant. A star marks what is bound to the surface, and ·H a molecule or ligand that has taken up a hydrogen.", "rates": {"about": "Rates are by transition-state theory, from each named method's energies on r²SCAN+rVV10's structures, with a value for each temperature. The spread is the range of the methods' logarithms. rev-vdW-DF2 and optB88-vdW are close kin, so their agreement shows little. Gases are ideal, with their translation, rigid rotation, symmetry number and spin. Calculated vibrations are r²SCAN+rVV10's harmonic ones, of the whole molecule and of the surface's light atoms that it engages. A small imaginary one counts as real, and any under 50 cm⁻¹ is raised to that. Vibrations from the clean face are r²SCAN+rVV10's harmonic ones for the same sort of state without the inhibitor, so they leave out any entropy that crowding takes. Estimated vibrations come from a rule of ours, which turns a gas's rigid motions into soft vibrations and is fitted to calculated ones, so their prefactors are only typical ones. On 919 calculated states, most of them outside that fit, it misses the free energy's thermal part by 12% on average (about 13-fold in a rate at 280 °C), and by far more with bulky ligands, so it's shifted to match a like calculated state where there is one. Every site is taken to cover 0.2 nm², to match the calculated one, to ignore its neighbours and to trap each molecule that strikes it while it's empty. Desorption follows from that by detailed balance. “At once” marks a constant over kT/h, about 10¹³ s⁻¹, where this theory fails and no spread is given. A reaction's rate is how fast an unreacted site is converted for good, if that were its only reaction. A product can fall back until its by-product leaves, or until a further step uses it up, which is assumed to take a second. Only the time that a site spends unreacted is counted, so a rate can exceed that step's. A layer's group that leaves as a molecule counts as lost only once it's in the gas. An H atom that splits off an arriving molecule on a metal is assumed not to return. The rate includes the wait for a molecule, so it can't exceed the collisions, and methods that all reach that limit may still differ on the barrier. Tunnelling, other conformers and a weakly bound molecule's free gliding are left out, so the spread isn't the whole error. These are single steps on an ideal face, and not rates of growth.", "celsius": [250, 400, 550], "pressures_Pa": {"precursor": 10, "inhibitor": 100, "co-reactant": 100}}, "surfaces": {"TiN(100)": {"is": "bare TiN(100)", "work_function_eV": {"r²SCAN+rVV10": 2.79}}, "Al₂O₃": {"is": "amorphous Al₂O₃ with 7.2 OH per nm²", "note": "This is one patch of 1.1 nm² of one glass, whose sites differ from each other and from other patches'.", "slab's_band_edges_from_the_vacuum_eV": {"r²SCAN+rVV10": {"highest_filled": -6.72, "lowest_empty": -2.14}, "HSE06-D3(BJ)": {"highest_filled": -7.6, "lowest_empty": -1.92}}}}, "precursor_on_the_clean_surfaces": {"TiN(100)": {"cell": "1.16 nm², 104 atoms before the gas, 3×3 k-points and 540 eV", "whole_molecule": {"held_by": "2 bonds between its O and the face's Ti, 1 bond between its Mo and the face's N and 2 bonds between its Cl and the face's Ti", "shortest_distances_Å": {"its O to the face's Ti": 1.91, "its Mo to the face's N": 2.03, "its Cl to the face's Ti": 2.45}, "its_most_stretched_bond": "Mo–Cl, by 13%", "bader_charge_of_the_bound_molecule_e": -1.6, "binding_energy_eV": {"r²SCAN+rVV10": -4.87, "rev-vdW-DF2": -4.16, "optB88-vdW": -4.36, "spread": "0.71 eV (15%)"}, "vibrations": "calculated", "desorption": {"log10_prefactor_per_second_at_400_C": 18.5, "log10_rate_constant_per_second": {"r²SCAN+rVV10": [-27.1, -16.9, -10.5], "rev-vdW-DF2": [-20.3, -11.6, -6.1], "optB88-vdW": [-22.2, -13.1, -7.4], "spread": [6.8, 4.4]}}}, "fastest_reaction_by_r²SCAN+rVV10_at_400_C": {"equation": "MoO₂Cl₂ → MoO₂Cl* + Cl*", "doubts": ["Some of these results are doubtful; see the notes after them."], "sort": "scission of its Mo–Cl bond", "lengths_at_its_top_Å": {"Mo–Cl, parting": 4.0}, "bader_charge_of_the_gas's_atoms_at_its_end_e": -1.69, "reaction_energy_eV": {"r²SCAN+rVV10": -4.26, "rev-vdW-DF2": -3.53, "optB88-vdW": -3.77, "spread": "0.73 eV (17%)"}, "vibrations": "calculated", "log10_prefactor_per_second_at_400_C": 12.6, "notes_on_the_results": {"doubts": ["By r²SCAN+rVV10 at 400 °C its product mostly falls back, so its rate rests on the assumed further step, and would be higher if that is quicker."]}}}, "Al₂O₃": "It isn't given here."}, "inhibitor_on_the_clean_surfaces": {"TiN(100)": {"cell": "1.16 nm², 104 atoms before the gas, 3×3 k-points and 510 eV", "whole_molecule": {"held_by": "1 bond between its S and the face's Ti", "shortest_distances_Å": {"its S to the face's Ti": 2.68}, "bader_charge_of_the_bound_molecule_e": -0.02, "binding_energy_eV": {"r²SCAN+rVV10": -0.85, "rev-vdW-DF2": -0.76, "optB88-vdW": -0.85, "spread": "0.09 eV (11%)"}, "vibrations": "calculated", "desorption": {"log10_prefactor_per_second_at_400_C": 16.2, "log10_rate_constant_per_second": {"r²SCAN+rVV10": [9.3, 10.8, 11.8], "rev-vdW-DF2": [10.2, 11.5, 12.4], "optB88-vdW": [9.3, 10.9, 11.8], "spread": [0.9, 0.7, 0.6]}}}, "fastest_reaction_by_r²SCAN+rVV10_at_400_C": {"equation": "EtSH → SEt* + H*, by S–H scission, with the H going to the face's N", "doubts": ["Some of these results are doubtful; see the notes after them."], "sort": "scission of its S–H bond at the face's N", "lengths_at_its_top_Å": {"S–H, parting": 1.55, "H–N, forming": 1.44}, "bader_charge_of_the_gas's_atoms_at_its_end_e": -0.25, "reaction_energy_eV": {"r²SCAN+rVV10": -0.89, "rev-vdW-DF2": -0.7, "optB88-vdW": -0.78, "spread": "0.19 eV (21%)"}, "vibrations": "calculated and estimated", "log10_prefactor_per_second_at_400_C": 13.1, "notes_on_the_results": {"doubts": ["By r²SCAN+rVV10 at 400 °C its H could return within a second, so its rate holds only if that H is carried off."]}}, "other_reactions": [{"equation": "EtSH → SEt* + H*, by S–H scission, on the face's metal atoms", "r²SCAN+rVV10": {"reaction_energy_eV": -1.27}}, {"equation": "EtSH → SH* + C₂H₅*", "r²SCAN+rVV10": {"reaction_energy_eV": -1.5}, "notes_on_the_results": {"doubts": ["At 400 °C its product mostly falls back.", "A path with a saddle 0.23 eV lower was passed over, for its poorer product or its other stages."]}}]}, "Al₂O₃": {"cell": "1.11 nm², 111 atoms before the gas, 1×1 k-points and 540 eV", "whole_molecule": {"held_by": "1 bond between its S and the face's Al", "shortest_distances_Å": {"its S to the face's Al": 2.55}, "bader_charge_of_the_bound_molecule_e": 0.02, "binding_energy_eV": {"r²SCAN+rVV10": -0.85, "rev-vdW-DF2": -0.76, "optB88-vdW": -0.9, "HSE06-D3(BJ)": -0.89, "ωB97M-V": -0.86, "spread": "0.14 eV (16%)"}, "vibrations": "calculated", "desorption": {"log10_prefactor_per_second_at_400_C": 16.8, "log10_rate_constant_per_second": {"r²SCAN+rVV10": [10.0, 11.6, 12.5], "rev-vdW-DF2": [10.9, 12.2, 13.0], "optB88-vdW": [9.5, 11.2, 12.2], "HSE06-D3(BJ)": [9.7, 11.3, 12.3], "ωB97M-V": [9.9, 11.5, 12.4], "spread": [1.4, 1.0, 0.8]}}}, "fastest_reaction_by_r²SCAN+rVV10_at_400_C": {"equation": "OH* + EtSH → SEt* + H₂O (one of its paths)", "sort": "condensation of its S–H with the face's O–H group", "lengths_at_its_top_Å": {"S–H, parting": 1.68, "H–O, forming": 1.18, "Al–S, forming": 2.76}, "desorption_barrier_of_the_by_product_eV": {"r²SCAN+rVV10": 0.72, "rev-vdW-DF2": 0.64, "optB88-vdW": 0.67, "HSE06-D3(BJ)": 0.69, "ωB97M-V": 0.67, "spread": "0.08 eV (11%)"}, "vibrations": "calculated", "log10_prefactor_per_second_at_400_C": 12.1}, "other_reactions": [{"equation": "EtSH → SEt* + H*, by S–H scission", "r²SCAN+rVV10": {"reaction_energy_eV": -0.27}, "notes_on_the_results": {"doubts": ["At 400 °C its product mostly falls back."]}}, {"equation": "OH* + EtSH → SEt* + H₂O (one of its paths)", "doubts": ["Some of these results are doubtful; see the notes after them."], "notes_on_the_results": {"doubts": ["Its top has no imaginary vibration among the atoms that were moved, so it's very flat, or needs more of the face to move."]}}]}}, "inhibitor_layers": {"TiN(100)": {"doubts": ["Some of these results are doubtful; see the notes after them."], "bonds_to_the_face": {"S–Ti": {"mean_Å": 2.5}}, "share_of_the_face_hidden_from_above": 0.93, "widest_opening_from_above_Å": 1.2, "widest_opening_with_one_missing_Å": 2.4, "energy_of_adding_the_first_eV": {"r²SCAN+rVV10": -1.4, "rev-vdW-DF2": -1.21, "optB88-vdW": -1.32, "spread": "0.19 eV (14%)"}, "loss_by_heat": {"equation": "2 C₂H₅S* → C₄H₁₀S* + S*", "doubts": ["Some of these results are doubtful; see the notes after them."], "reaction_energy_eV": {"r²SCAN+rVV10": 0.15, "rev-vdW-DF2": 0.21, "optB88-vdW": 0.15, "spread": "0.06 eV (40%)"}, "vibrations": "calculated and estimated", "notes_on_the_results": {"doubts": ["By r²SCAN+rVV10 at 400 °C its product mostly falls back, so its rate of crossing is an upper limit on its decomposing by this path.", "Bonds other than its own changed too, and the energies include that.", "In 2 C₂H₅S* → C₄H₁₀S* + S* nothing was followed to the gas. Its products lie where the path ended, which may be far above their lowest places. So the molecule may decompose nearly as fast as it crosses that top.", "The layer is crowded, in that its weakest molecule gains 0.3 eV less than a lone one in r²SCAN+rVV10. Any one molecule's loss can relieve that, so a fast loss may only thin the layer."]}}, "loss_by_H₂": {"equation": "C₂H₅S* + H₂ → EtSH + H*", "doubts": ["An estimate of a top's vibrations is raised by 0.07 eV at 500 K, which is the median excess of the calculated ones in like losses.", "Some of these results are doubtful; see the notes after them."], "reaction_energy_with_the_by_product_in_the_gas_eV": {"r²SCAN+rVV10": 1.62, "rev-vdW-DF2": 1.61, "optB88-vdW": 1.71, "spread": "0.10 eV (6%)"}, "vibrations": "calculated and estimated", "log10_rate_per_molecule_per_second": {"r²SCAN+rVV10": [-7.1, -3.7, -1.7], "rev-vdW-DF2": [-7.0, -3.7, -1.8], "optB88-vdW": [-7.9, -4.4, -2.3], "spread": [0.9, 0.7, 0.6]}, "notes_on_the_results": {"doubts": ["A constrained structure stands in for its transition state, so its rate is rough.", "The layer is crowded, in that its weakest molecule gains 0.3 eV less than a lone one in r²SCAN+rVV10. Any one molecule's loss can relieve that, so a fast loss may only thin the layer."]}}, "notes_on_the_results": {"doubts": ["The program warned of the cell with 10 molecules (density in vacuum)."]}}, "Al₂O₃": {"form": "a layer of C₂H₅S from EtSH, held by S–Al bonds, in place of some of the face's OH (EtSH + OH* → C₂H₅S* + H₂O)", "molecules_in_the_cell": 5, "molecules_per_nm2": 4.5, "height_Å": 2.8, "bonds_to_the_face": {"S–Al": {"for_each_molecule": 1.4, "mean_Å": 2.33}}, "share_of_the_face_hidden_from_above": 0.88, "widest_opening_from_above_Å": 1.6, "widest_opening_with_one_missing_Å": 3.9, "face's_protons_left_in_the_cell": {"O–H": 3}, "energy_of_adding_the_first_eV": {"r²SCAN+rVV10": 0.21, "rev-vdW-DF2": 0.22, "optB88-vdW": 0.16, "HSE06-D3(BJ)": 0.04, "ωB97M-V": 0.17, "spread": "0.18 eV (86%)"}, "loss_by_heat": {"equation": "C₂H₅S* + H* → EtSH", "doubts": ["Some of these results are doubtful; see the notes after them."], "note": "In r²SCAN+rVV10 its top is crossed far faster than this, and the rate is set by the escape of what leaves.", "reaction_energy_with_the_by_product_adsorbed_eV": {"r²SCAN+rVV10": 0.75, "rev-vdW-DF2": 0.82, "optB88-vdW": 0.8, "HSE06-D3(BJ)": 0.77, "ωB97M-V": 0.75, "spread": "0.07 eV (9%)"}, "reaction_energy_with_the_by_product_in_the_gas_eV": {"r²SCAN+rVV10": 1.86, "rev-vdW-DF2": 1.89, "optB88-vdW": 2.06, "HSE06-D3(BJ)": 1.92, "ωB97M-V": 1.92, "spread": "0.20 eV (11%)"}, "vibrations": "calculated and estimated", "notes_on_the_results": {"doubts": ["Its top has no imaginary vibration among the atoms that were moved, so it's very flat, or needs more of the face to move."]}}, "loss_by_H₂": {"equation": "C₂H₅S* + H₂ → EtSH + H*", "doubts": ["Its top is the highest structure on the lowest way through all that DFT's search calculated, and may be no true saddle.", "Some of these results are doubtful; see the notes after them."], "reaction_energy_with_the_by_product_in_the_gas_eV": {"r²SCAN+rVV10": 1.36, "rev-vdW-DF2": 1.29, "optB88-vdW": 1.45, "HSE06-D3(BJ)": 1.39, "ωB97M-V": 1.33, "spread": "0.16 eV (12%)"}, "vibrations": "calculated", "log10_rate_per_molecule_per_second": {"r²SCAN+rVV10": [-10.5, -7.4], "rev-vdW-DF2": [-10.8, -7.7, -5.7], "optB88-vdW": [-11.3, -8.1, -6.0], "HSE06-D3(BJ)": [-10.8, -7.7, -5.7], "ωB97M-V": [-12.7, -9.2, -6.9]}, "notes_on_the_results": {"doubts": ["An approximate top stands in for its transition state, so its rate is rough.", "Some states of C₂H₅S* + H₂ → EtSH + H* were found at another of the layer's molecules than its first path, so the atoms that are listed for those may be a bystander's."]}}, "notes_on_the_results": {"doubts": ["At 200 °C, with the inhibitor at 100 Pa and what it gives off at 0.1 Pa, this layer's free energy is about 0.6 eV a cell above that of the clean face, by r²SCAN+rVV10 and a lone molecule's thermal terms. So it would fill only with more of the inhibitor, or less of that gas."]}}}, "precursor_on_a_full_layer": {"TiN(100)": {"note": "These take the layer as given, though r²SCAN+rVV10 doesn't show it to stay at 400 or 550 °C.", "cell": "1.78 nm², with 232 atoms in the slab and its layer, 2×2 k-points and a cutoff of 540 eV", "whole_molecule": {"held_by": "no bond or hydrogen bond, going by distances", "shortest_distances_Å": {"its Mo to an inhibitor's H": 3.21}, "height_of_its_Mo_above_the_undisturbed_layer's_highest_heavy_atom_Å": 2.8, "bader_charge_of_the_bound_molecule_e": -0.17, "binding_energy_eV": {"r²SCAN+rVV10": -0.29, "rev-vdW-DF2": -0.24, "optB88-vdW": -0.36, "spread": "0.12 eV (41%)"}, "vibrations": "estimated", "desorption": {"log10_rate_constant_per_second": {"r²SCAN+rVV10": ["at once", "at once", "at once"], "rev-vdW-DF2": ["at once", "at once", "at once"], "optB88-vdW": ["at once", "at once", "at once"]}}}, "fastest_reaction_by_r²SCAN+rVV10_at_400_C": {"equation": "[C₂H₅S]* + MoO₂Cl₂ → Cl* + [C₂H₅S]MoO₂Cl, where the inhibitor's group is in square brackets", "doubts": ["Some of these results are doubtful; see the notes after them."], "sort": "an attack at the S that anchors the inhibitor, with a ligand going to the face's Ti", "reaction_energy_with_the_by_product_in_the_gas_eV": {"r²SCAN+rVV10": -0.16, "rev-vdW-DF2": -0.13, "optB88-vdW": -0.08, "spread": "0.08 eV (50%)"}, "vibrations": "estimated", "notes_on_the_results": {"doubts": ["No barrier was found on the path to its product, so its rate is an upper limit.", "That nothing hinders its way from the gas is the learned potential's finding alone.", "The surface without what leaves was built afresh from the undisturbed layer, which gave a lower form than the search's own. No path to that form was searched.", "In the learned potential its products didn't keep the equation's bonds while they lay together on the surface, so only their energy apart is given."]}}, "other_reactions": [{"equation": "MoO₂Cl₂ → MoO₂Cl* + Cl*", "doubts": ["Some of these results are doubtful; see the notes after them."], "r²SCAN+rVV10": {"reaction_energy_eV": -2.08}, "notes_on_the_results": {"doubts": ["Its top is a constrained structure, and no saddle.", "At 400 °C its product mostly falls back.", "No top was located before its product, and none is given. A constrained structure beyond that product stands in for one in its rates, which would be about the same without it.", "Other bonds changed too, or an inhibitor was pushed up, and the energies include that."]}}]}, "Al₂O₃": {"note": "These take the layer as given, though r²SCAN+rVV10 doesn't show it to stay at 250 or 400 or 550 °C.", "cell": "1.11 nm², with 141 atoms in the slab and its layer, 1×1 k-points and a cutoff of 540 eV", "whole_molecule": {"held_by": "bonding of its Mo to an inhibitor's S and hydrogen bonding of its Cl to the face's H", "shortest_distances_Å": {"its Cl to the face's H": 2.09, "its Mo to an inhibitor's S": 2.78}, "height_of_its_Mo_above_the_undisturbed_layer's_highest_heavy_atom_Å": 0.3, "bader_charge_of_the_bound_molecule_e": -0.18, "binding_energy_eV": {"r²SCAN+rVV10": -1.0, "rev-vdW-DF2": -0.83, "optB88-vdW": -1.01, "HSE06-D3(BJ)": -1.14, "spread": "0.31 eV (31%)"}, "vibrations": "estimated", "desorption": {"log10_prefactor_per_second_at_400_C": 18.8, "log10_rate_constant_per_second": {"r²SCAN+rVV10": [10.0, 12.0, 13.2], "rev-vdW-DF2": [11.7, "at once", "at once"], "optB88-vdW": [9.9, 11.9, 13.2], "HSE06-D3(BJ)": [8.7, 11.0, 12.4], "spread": [3.0, null, null]}}}, "fastest_reaction_by_r²SCAN+rVV10_at_400_C": {"equation": "[C₂H₅S]* + MoO₂Cl₂ → Cl* + [C₂H₅S]MoO₂Cl, where the inhibitor's group is in square brackets", "doubts": ["Some of these results are doubtful; see the notes after them."], "sort": "an attack at the S that anchors the inhibitor, with a ligand going to the face's Al", "lengths_at_its_top_Å": {"Mo–Cl, parting": 2.65, "Mo–S, forming": 2.38, "Cl–Al, forming": 2.34}, "reaction_energy_with_the_by_product_in_the_gas_eV": {"r²SCAN+rVV10": -0.24, "rev-vdW-DF2": -0.19, "optB88-vdW": -0.1, "HSE06-D3(BJ)": -0.18, "spread": "0.14 eV (58%)"}, "desorption_barrier_of_the_by_product_eV": {"r²SCAN+rVV10": 0.89, "rev-vdW-DF2": 0.71, "optB88-vdW": 0.95, "HSE06-D3(BJ)": 1.09, "spread": "0.38 eV (43%)"}, "vibrations": "calculated and estimated", "log10_prefactor_per_second_at_400_C": 13.2, "notes_on_the_results": {"doubts": ["Other bonds changed too, or an inhibitor was pushed up, and the energies include that."]}}, "other_reactions": [{"equation": "O–H* + MoO₂Cl₂ → O–MoO₂Cl* + HCl", "doubts": ["Some of these results are doubtful; see the notes after them."], "r²SCAN+rVV10": {"reaction_energy_with_the_by_product_in_the_gas_eV": 0.0}, "notes_on_the_results": {"doubts": ["Its saddle wasn't followed down to the reactants and the products.", "Other bonds changed too, or an inhibitor was pushed up, and the energies include that."]}}]}}, "precursor_on_a_layer_with_one_molecule_missing": {"TiN(100)": {"note": "These take the layer as given, though r²SCAN+rVV10 doesn't show it to stay at 400 or 550 °C.", "cell": "1.78 nm², with 224 atoms in the slab and its layer, 2×2 k-points and a cutoff of 540 eV", "doubts": ["Some of these results are doubtful; see the notes after them."], "not_searched": ["No further reaction was searched, since in the learned potential the precursor reacts freely with the face itself."], "whole_molecule": {"held_by": "bonding of its O to the face's Ti and bonding of its Mo to an inhibitor's S", "shortest_distances_Å": {"its Mo to an inhibitor's S": 2.61, "its O to the face's Ti": 1.9}, "height_of_its_Mo_above_the_undisturbed_layer's_highest_heavy_atom_Å": -1.6, "bader_charge_of_the_bound_molecule_e": -1.2, "binding_energy_eV": {"r²SCAN+rVV10": -3.15, "rev-vdW-DF2": -2.45, "optB88-vdW": -2.75, "spread": "0.70 eV (22%)"}, "vibrations": "estimated", "desorption": {"log10_prefactor_per_second_at_400_C": 19.1, "log10_rate_constant_per_second": {"r²SCAN+rVV10": [-10.6, -3.9, 0.2], "rev-vdW-DF2": [-3.8, 4.6], "optB88-vdW": [-6.7, -1.0, 2.7]}}}, "notes_on_the_results": {"doubts": ["The search moved inhibitors by up to 1.7 Å across the face, and the energies include that. No barrier to those moves was calculated, so the layer may block more than this shows."]}}, "Al₂O₃": {"note": "These take the layer as given, though r²SCAN+rVV10 doesn't show it to stay at 250 or 400 or 550 °C.", "cell": "1.11 nm², with 135 atoms in the slab and its layer, 1×1 k-points and a cutoff of 540 eV", "whole_molecule": {"held_by": "bonding of its Mo to the face's O, hydrogen bonding of its Cl to the face's H and hydrogen bonding of its O to the face's H", "shortest_distances_Å": {"its O to the face's H": 2.04, "its Cl to the face's H": 2.38, "its Mo to the face's O": 2.19}, "height_of_its_Mo_above_the_undisturbed_layer's_highest_heavy_atom_Å": 0.0, "bader_charge_of_the_bound_molecule_e": -0.13, "binding_energy_eV": {"r²SCAN+rVV10": -1.18, "rev-vdW-DF2": -0.98, "optB88-vdW": -1.14, "HSE06-D3(BJ)": -1.29, "ωB97M-V": -1.16, "spread": "0.31 eV (26%)"}, "vibrations": "estimated", "desorption": {"log10_prefactor_per_second_at_400_C": 18.2, "log10_rate_constant_per_second": {"r²SCAN+rVV10": [6.9, 9.4, 11.0], "rev-vdW-DF2": [8.8, 10.9, 12.2], "optB88-vdW": [7.2, 9.7, 11.2], "HSE06-D3(BJ)": [5.9, 8.6, 10.4], "ωB97M-V": [7.1, 9.6, 11.1], "spread": [2.9, 2.3, 1.8]}}}, "fastest_reaction_by_r²SCAN+rVV10_at_400_C": {"equation": "O–H* + MoO₂Cl₂ → O–MoO₂Cl* + HCl", "sort": "exchange of its Cl with the face's O–H", "lengths_at_its_top_Å": {"O–H, parting": 1.23, "H–Cl, forming": 1.52, "Mo–O, forming": 1.93}, "reaction_energy_with_the_by_product_in_the_gas_eV": {"r²SCAN+rVV10": -0.53, "rev-vdW-DF2": -0.48, "optB88-vdW": -0.6, "HSE06-D3(BJ)": -0.73, "ωB97M-V": -0.56, "spread": "0.25 eV (47%)"}, "desorption_barrier_of_the_by_product_eV": {"r²SCAN+rVV10": 0.28, "rev-vdW-DF2": 0.18, "optB88-vdW": 0.26, "HSE06-D3(BJ)": 0.27, "ωB97M-V": 0.24, "spread": "0.10 eV (36%)"}, "vibrations": "calculated and estimated", "log10_prefactor_per_second_at_400_C": 13.2}, "other_reactions": [{"equation": "[C₂H₅S]* + MoO₂Cl₂ → Cl* + [C₂H₅S]MoO₂Cl, where the inhibitor's group is in square brackets", "r²SCAN+rVV10": {"reaction_energy_with_the_by_product_in_the_gas_eV": -0.35}}]}}}